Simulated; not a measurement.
{"formula": "C4H8Li2O8", "space_group": "P-1", "property": "point defect", "of": {"defect": "F on O's site", "site": ["O", "2i", 0.3381, 0.2349, 0.4668]}, "method": {"name": "r²SCAN+rVV10 supercell at one k-point, searched from several starting structures in PBEsol, corrected for its size, and set against HSE06's band edges", "program": "VASP 6.6.1, with our DFT code for the band edges and the permittivity, and pydefect 0.10.1 for the correction"}, "notes": ["The remaining notes are on the crystal's structure and ground state.", "The gap in r²SCAN+rVV10 is typically 20 to 30% too narrow, by our tests."], "caution": "Some of these results are doubtful; see the notes after them.", "values": {"host_band_gap_eV": 6.45, "stable_charges": [1, 0, -1], "transition_levels": [{"charges": "+1/0", "above_valence_band_eV": 3.7, "below_conduction_band_eV": 2.75, "kind": "electron localised at the defect"}, {"charges": "0/-1", "above_valence_band_eV": null, "below_conduction_band_eV": null}], "formation_energy_with_fermi_level_at_valence_band_top_eV": {"+1": -1.88, "0": 1.82, "-1": 6.07}, "formation_energy_with_fermi_level_in_mid_gap_eV": 1.34, "growth_for_these_energies": {"chemical_potentials_from_elements_at_0_K_eV": {"F": -3.51, "O": -2.17}, "in_equilibrium_with": ["the phases into which the crystal would decompose, in its place", "elemental C", "solid H₂O from the Materials Project", "solid Li₂CO₃ from the Materials Project", "solid LiHCO₃ (structure by analogy)", "solid LiF from the Materials Project"]}, "unpaired_electrons": {"+1": 0, "0": 1, "-1": 0}, "capture_of_a_carrier": {"charge_before": 0, "captures": "hole", "zero_phonon_line_eV": 3.7, "relaxation_energy_eV": 2.01, "mean_phonon_energy_meV": 117, "huang_rhys_factor": 17.2, "classical_barrier_to_nonradiative_capture_eV": 0.35, "emission_peak_if_radiative_eV": 1.69, "emission_width_at_300_K_eV": 1.16}}, "structure": {"cell": {"a": 6.07, "b": 7.18, "c": 8.918, "alpha": 103.93, "beta": 91.16, "gamma": 100.55}, "sites": [["Li", "2i", 0.1472, 0.3957, 0.395], ["Li", "2i", 0.1608, 0.0025, 0.7727], ["H", "2i", 0.0984, 0.2337, 0.1085], ["H", "2i", 0.1371, 0.7062, 0.8523], ["H", "2i", 0.1344, 0.5829, 0.1282], ["H", "2i", 0.2226, 0.1633, 0.5191], ["H", "2i", 0.2565, 0.9187, 0.1267], ["H", "2i", 0.4497, 0.3071, 0.5526], ["H", "2i", 0.4684, 0.4872, 0.1985], ["H", "2i", 0.4582, 0.0728, 0.3495], ["C", "2i", 0.1028, 0.7469, 0.3566], ["C", "2i", 0.2496, 0.6754, 0.2253], ["C", "2i", 0.3807, 0.8447, 0.1669], ["C", "2i", 0.4948, 0.2369, 0.9741], ["O", "2i", 0.0096, 0.1282, 0.6586], ["O", "2i", 0.0128, 0.7554, 0.812], ["O", "2i", 0.1002, 0.6702, 0.4693], ["O", "2i", 0.2851, 0.1837, 0.9679], ["O", "2i", 0.3381, 0.2349, 0.4668], ["O", "2i", 0.3872, 0.5641, 0.2811], ["O", "2i", 0.3858, 0.6446, 0.9132], ["O", "2i", 0.4654, 0.0236, 0.7185]], "relaxed_in": "r²SCAN+rVV10", "starting_structure": "a measured one from the Crystallography Open Database"}, "ground_state": {"method": "r²SCAN+rVV10", "program": "our DFT code", "energy_above_hull_meV_per_atom": 91, "magnetic_order": "none"}, "notes_on_the_results": {"notes": ["Charges from +1 to −1 were calculated, in a supercell of 88 atoms whose images lie 8.5 Å apart. There, at one mean-value k-point, away from Γ, VASP relaxed eleven defect structures with PBEsol, and then, with r²SCAN+rVV10, the best at each charge that the defect held. A relaxation stops, often at its first step in the second functional, once it is predicted to gain under 4 meV more in the first or 8 meV in the second, and that gain is counted. One that runs out of steps may have up to 50 meV left. The size correction (after Kumagai and Oba) uses a static permittivity of 3.9 to 4.7 by axis. Of three sites it is on the one that is lowest at a charge of +1, by 0.56 and 1.14 eV in PBEsol. Its other charges were started only there, and on another site its levels may differ. Of the eight sites that O has, only three were calculated.", "Aligned by the mean electrostatic potential, HSE06's valence-band top lies 0.78 eV below r²SCAN+rVV10's, and its conduction-band bottom 0.55 eV above r²SCAN+rVV10's, whose gap is 5.12 eV with the supercell's settings. Unless it is said below, a deep level stays put while those edges move, so its depth changes by that edge's shift.", "At the level (+1/0) the electron is localised on and around one C (one with 1 C and 2 O neighbours). Its energy is taken from the orbital that it fills, in the distorted cell with that orbital empty, since r²SCAN would spread it out, and moves with the conduction-band bottom from r²SCAN to HSE06. The level (0/−1) isn't settled, since if the localised electron comes out too deep, it comes out too near the conduction band. The crossing (+1/−1) doesn't depend on that, and lies 3.98 eV above the valence-band top.", "At a charge of +1, it has 2 H at 1.36 to 1.57 Å, where O had 2 H at 0.99 Å. At a charge of −1, it has 1 H at 1.26 Å, where O had 2 H at 0.99 Å (of which 2 H are now 2.40 Å away), and lies 1.4 Å off the site. At a charge of 0 the defect has the localised electron. 45% of its orbital is on one C, with 40% in all on two O nearby. The C's 2 bonds to O, of 1.24 to 1.31 Å, lengthen by between 0.07 and 0.10 Å, and its bond to C, of 1.52 Å, hardly changes. The C moves 0.34 Å out of the plane of those three.", "By these energies the crystal can't form from H₂ and O₂ at 1000 K and 1 bar (−0.71 eV for H and −1.10 eV for O), so, of the growths that its competing phases allow, the one that needs the least of those gases is taken, whether or not it is the best. These energies put the crystal 91 meV per atom above its competing phases of other formulas, so it is taken as level with them, which narrows the chemical potentials' range or fixes them.", "At a charge of 0 the defect can capture a hole from the valence-band top, which frees 3.70 eV. The atoms then move, by 2.6 amu^½ Å in mass-weighted distance, and give 2.01 eV to phonons, so the emission peaks at 1.69 eV. Of that relaxation, 0.37 eV is the correction for the cell's size, mostly for the ions' polarisation beyond it. The motion and its forces are only those within the cell. By the forces that set off that motion, the phonons' mean energy is 117 meV, and so the Huang–Rhys factor is 17. That makes the band 1.14 eV wide at half its height in the cold, and 1.16 eV at 300 K. The two states' parabolas cross 0.35 eV up, which is the classical barrier to capture without light. Any error in HSE06's gap passes into these energies. Stiff modes rule the phonons' mean energy, so the Huang–Rhys factor is a lower bound. The hole is taken from its band's edge, though by this method it first traps itself in this crystal, by 1.21 eV, which would lower the zero-phonon line by as much. In our tests in GaN, this method's emission peaks were 0.15 to 0.9 eV too low.", "At a charge of −1 at least one starting structure didn't settle, or rearranged the whole cell, and is left out.", "By this method an electron also traps itself in the perfect crystal, by 1.24 eV, so no more than the rest of its depth binds it to the defect.", "These numbers aren't settled, and are only for information. Counted from the valence-band top, the runs put the level (0/−1) at 4.25 eV.", "With the Fermi level less than 1.88 eV above the valence-band top, or less than 0.38 eV below the conduction-band bottom, its energy is below zero, so it would form until it had pushed the Fermi level back. No growth is in equilibrium with so unstable a crystal. Its own atoms' chemical potentials are on average 0.09 eV higher than those that are used, and one element's may be many times that, which would shift the formation energies, but not the levels.", "The charge 0 is stable by only 0.28 eV, which is within this method's error, so it may not be stable at all. Only the nearest neighbours are listed, so longer bonds may be left out. HSE06 often makes so wide a gap too narrow, by a few tenths of an eV or, in the widest, by over 2 eV, so levels may lie further from one edge or both than is given, and one just inside the true gap may be missed. The edges' error also passes into the formation energies of charged states, and of those with a shallow or localised carrier."], "on_the_method": {"known_error": "Twenty donors' levels were 0.15 eV from measured ones on average, but the seven deeper than 0.1 eV were 0.4 off and the worst 1.4; formation energies were 0.5 eV off for Schottky and Frenkel pairs, nearly all in halides, and a like calculation of neutral oxygen vacancies was 0.8 eV off."}}, "run_times": {"this_property": ["Our DFT code, r²SCAN single point, 2 runs (44 atoms): 9 s (36 k-points) and 15 s (120 k-points) on 16 vCPUs (AMD EPYC).", "Our DFT code, r²SCAN single point with band energies, 3 runs (44 atoms, 36 k-points): from 9 s (bands at 15 k-points) to 19 s (bands at 103 k-points) on 16 vCPUs (AMD EPYC), summing to 41 s.", "Our DFT code, HSE06 single point with band energies (44 atoms, 18 k-points, bands at 4 k-points): 2.2 min on 16 vCPUs (Intel Xeon).", "Our DFT code, r²SCAN single point with band energies (44 atoms, 60 k-points, bands at 4 k-points): 13 s on 16 vCPUs (Intel Xeon).", "Our DFT code, r²SCAN DFPT Γ-point phonons, permittivity and Born charges with their ground state (44 atoms, 36 k-points, further k-points of its own for the field's response): 2.7 min on 16 vCPUs (Intel Xeon).", "pydefect, finite-size charge corrections, 23 runs: 1 to 4 s each on 4 vCPUs (AMD EPYC), summing to 60 s.", "Its runs, timed or not, include those on the perfect crystal, and any on an element, but not those behind its hull of competing phases."]}}